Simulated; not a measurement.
{"formula": "Sr3Zn", "space_group": "P4/mmm", "property": "relaxed structure and formation energy", "method": {"name": "r²SCAN", "program": "dft", "known_error": "On alloys and other crystals with few anions or none in our tests, it missed measured formation enthalpies by 0.05 eV per atom and volumes by 1.5% on average. Its competing phases and elements may have used any of our builds. Put on one zero, their energies agreed within 0.13 meV per atom in nine of ten, but about one magnetic run in fifty ended in another state."}, "notes": ["A learned potential took the relaxation's first steps, and DFT finished it. No distortion of lower symmetry was looked for, except any that an order of spins or orbitals brings, so the crystal may be unstable against one.", "The states at the Fermi level are averaged over about 0.1 eV.", "A label such as Sr1 counts that element's sites, in the structure's order."], "structure": {"cell": {"a": 4.005, "c": 10.477}, "sites": [["Sr", "1a", 0, 0, 0], ["Sr", "2h", 0.5, 0.5, 0.3234], ["Zn", "1b", 0, 0, 0.5]], "relaxed_in": "r²SCAN", "before_relaxation": {"source": "a calculated one from the Alexandria database", "space_group": "P4/mmm", "cell": {"a": 4.015, "c": 10.365}, "sites": [["Sr", "1a", 0, 0, 0], ["Sr", "2h", 0.5, 0.5, 0.3181], ["Zn", "1b", 0, 0, 0.5]]}}, "values": {"formation_energy_eV_per_atom": null, "cohesive_energy_eV_per_atom": 1.8, "band_gap_eV": 0.0, "states_at_fermi_level_per_eV_per_atom": 0.58, "unenhanced_sommerfeld_coefficient_mJ_per_K2_per_mol_of_atoms": 1.37, "density_g_per_cm3": 3.24, "volume_Å3_per_atom": 42.01, "magnetic_order": "antiferromagnetic", "kind_of_order_is_decided_in_this_method": true, "net_moment_μB_per_formula_unit": 0.0, "dimensions_of_bonding": 3, "is_polar": false, "nearest_neighbours_Å": {"Sr–Zn": 3.38, "Sr–Sr": 3.7}, "neighbours": {"Sr1": "12 Sr (4 at 4.00 and 8 at 4.42 Å) [cuboctahedron]", "Sr2": "4 Zn at 3.38 Å and 9 Sr (1 at 3.70, 4 at 4.00 and 4 at 4.42 Å)", "Zn": "8 Sr at 3.38 Å [cube]"}, "energy_above_hull_meV_per_atom": null}, "notes_on_the_results": {"notes": ["The energy above the hull has no value, since the competing phases weren't searched for spins that no one atom holds, which could lower them too. Nor were the elements, so the formation energy, which such spins could change by much of its size, has no value either.", "The spin density's absolute value adds up to 1.06 μB per formula unit, and the moments within atomic spheres, without their signs, to 0.01. Before it's relaxed, this state lies 7.6 meV per atom below the one without spin. Another pattern of the spins is too close in energy to rank, so the pattern is in doubt, and with it the bands near the Fermi level. DFT often gives a metal weak moments that the real one lacks, so this one's may not be real."]}, "run_times": {"relaxation_and_ground_state": ["The learned potential PET-MAD, first guess at the structure, which DFT may not use (4 atoms): 17 s on 4 vCPUs (AMD EPYC).", "r²SCAN single point, 9 runs: from 5 s (4 atoms, 200 k-points, light settings) to 15 s (8 atoms, 128 k-points, spin-polarised, light settings) on 4 vCPUs (AMD EPYC), summing to 77 s.", "r²SCAN relaxation (4 atoms, 256 k-points, 5 steps): 19 s on 4 vCPUs (AMD EPYC).", "r²SCAN relaxation (4 atoms, 1,296 k-points, 4 steps): 11 s on 16 vCPUs (AMD EPYC).", "r²SCAN single point, 17 runs: from 5 s (4 atoms, 128 k-points, light settings) to 1.8 min (4 atoms, 1,296 k-points, spin-polarised) on 4 vCPUs (Intel Xeon), summing to 8.0 min.", "r²SCAN relaxation (4 atoms, 1,296 k-points, spin-polarised, 5 steps): 5.1 min on 4 vCPUs (Intel Xeon).", "r²SCAN single point with band energies (4 atoms, 1,296 k-points, bands at 148 k-points, spin-polarised): 5.3 min on 4 vCPUs (Intel Xeon).", "Together these used 84 vCPU-minutes."]}}